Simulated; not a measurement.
{"formula": "Na6MnBr8", "space_group": "Fm-3m", "property": "refractive index and optical absorption", "method": {"name": "r²SCAN+U+rVV10 by independent particles, moved to HSE06's gap, without excitons, local fields, phonons or spin–orbit coupling", "program": "dft", "known_error": "We have no test on magnets, and in our tests on 54 other crystals with direct gaps over 1.2 eV, it missed the refractive index measured below the gap by 3% on average."}, "notes": ["In a magnet one shift for all transitions is crude, and those within an ion's own shell, which colour many such crystals, are missing.", "The onsets share the error of HSE06's gap. We have no test on such salts of divalent manganese, and in our tests on ten ionic halides without moments, to which it gave 4 to 6 eV, HSE06 was 1.1 to 2.6 eV narrower than the measured band gap.", "The remaining notes are on the crystal's structure and ground state.", "In our tests on five chlorides and bromides, the gap in r²SCAN with a U was up to 1.5 eV too narrow.", "r²SCAN+U+rVV10 can choose the wrong magnetic order, or give one to a crystal that really has none."], "caution": "Some of these results are doubtful; see the notes after them.", "values": {"refractive_index_at_long_wavelengths": 1.72, "electronic_permittivity": 2.96, "refractive_index_at_589_nm": 1.75, "abbe_number": 35, "onset_of_direct_absorption_at_1_per_μm_eV": 5.5, "onset_above_band_gap_eV": 0.69, "onset_of_direct_absorption_at_10_per_μm_eV": 5.78, "direct_absorption_at_589_nm_per_μm": 0, "efficiency_of_an_ideal_solar_cell_0.5_μm_thick_by_direct_absorption_percent": 0.0}, "structure": {"cell": {"a": 11.714}, "sites": [["Na", "24d", 0, 0.25, 0.25], ["Mn", "4a", 0, 0, 0], ["Br", "8c", 0.25, 0.25, 0.25], ["Br", "24e", 0.2329, 0, 0]], "relaxed_in": "r²SCAN+U+rVV10 (U = 1.7 eV on Mn)", "starting_structure": "a calculated one, made by putting other elements into a structure from the Materials Project or the Crystallography Open Database and relaxing it with the learned potential PET-OMat"}, "ground_state": {"method": "r²SCAN+U+rVV10", "program": "dft", "energy_above_hull_meV_per_atom": 3, "magnetic_order": "antiferromagnetic"}, "notes_on_the_results": {"notes": ["Every transition is moved up by 0.57 eV, which makes the least direct gap 4.82 eV, as in HSE06. That is also its band gap.", "The transition across r²SCAN+U+rVV10's least direct gap is forbidden or nearly so: its Kane energy 2|p|²/m is under 0.01 eV. The first transition at that point whose mean Kane energy is 1 eV or more lies 0.71 eV higher.", "Direct absorption that is under 1 per μm, but can still matter in a thick piece, begins at the least direct gap of 4.82 eV.", "The polarisations' onsets lie close together: their spread, from where one reaches 1 per μm to where all do, is 0.04 eV.", "Up to 12 eV, the mean ε₂, smoothed by 0.1 eV, has peaks of 1.9 at 6.4 eV, 5.2 at 9.0 eV and 4.6 at 10.6 eV.", "The order of its spins splits polarisations that the given structure makes alike, so the spread of the onsets is unsure, and the birefringence may owe something to that order.", "The remaining notes are on the crystal's structure and ground state.", "The spins lie 8.3 Å or more apart and hardly couple, so they would be paramagnetic at all but the lowest temperatures."]}, "run_times": {"this_property": ["HSE06 single point with band energies (30 atoms, 8 k-points, bands at 3 k-points, spin-polarised): 32 s on 32 vCPUs (Intel Xeon).", "r²SCAN+U+rVV10 single point with independent-particle optics (30 atoms, 64 k-points, 279 bands, k·p interpolation between the k-points, spin-polarised): 3.5 min on 16 vCPUs (Intel Xeon).", "r²SCAN+U+rVV10 single point with independent-particle optics (30 atoms, 64 k-points, 1 k-point for the optics, 81 empty bands, spin-polarised): 32 s on 16 vCPUs (AMD EPYC).", "Together these used 82 vCPU-minutes."]}}